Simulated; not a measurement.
{"formula": "VO(PO4)", "space_group": "C2/c", "property": "phonon spectrum", "method": {"name": "harmonic phonons by finite displacements in r²SCAN", "program": "Our DFT code for the forces and phonopy 4.13 for the dynamical matrices, with our own scripts for the force constants, their interpolation and the sums", "known_error": "In our tests of r²SCAN, 11 of 136 crystals with a measured structure had an imaginary mode, and in 7 crystals whose lowest mode was at 20i to 73i cm⁻¹, VASP's lay within 9 cm⁻¹ of it. Those tests had phonopy's usual interpolation, and not this one, which hasn't been tested against measurement. It's least sure for the softest sound waves, which it can make too stiff or too soft, above all in layers, chains or molecules."}, "notes": ["The force constants are from frozen waves at 6 distinct wavevectors, on a superlattice that is at least 10 Å across.", "The LO–TO splitting is from Born charges and ε∞ found by perturbation theory in our DFT code with r²SCAN.", "The optical frequencies at Γ are without the shift of the longitudinal modes.", "The zone's boundary is listed only where a wave doubles the cell.", "A negative frequency is an imaginary one.", "Wavevectors q are in the reciprocal axes of the conventional cell.", "The remaining notes are on the crystal's structure and ground state.", "The gap in r²SCAN is typically 20 to 30% too narrow, by our tests."], "caution": "Some of these results are doubtful; see the notes after them.", "structure": {"cell": {"a": 7.15, "b": 7.192, "c": 6.976, "beta": 118.98}, "sites": [["V", "4a", 0, 0, 0], ["P", "4e", 0, 0.376, 0.25], ["O", "4e", 0, 0.9404, 0.25], ["O", "8f", -0.0004, 0.2517, 0.0697], ["O", "8f", 0.1964, 0.5009, 0.3483]], "relaxed_in": "r²SCAN", "starting_structure": "a calculated one from the Materials Project"}, "values": {"has_imaginary_modes": true, "most_imaginary_frequency_cm-1": -587, "most_imaginary_at": "Γ", "highest_frequency_cm-1": 1205, "optical_frequencies_at_gamma_cm-1": [-587, 81, 141, 160, 170, 180, 242, 243, 249, 264, 272, 284, 308, 353, 357, 372, 379, 406, 407, 412, 441, 481, 490, 537, 544, 577, 584, 604, 609, 610, 737, 918, 952, 952, 967, 1001, 1047, 1070, 1110], "highest_longitudinal_frequency_at_gamma_cm-1": 1205, "frequencies_at_zone_boundary_cm-1": {"q = (1/2, 1/2, 0)": [-586, 68, 92, 96, 128, 148, 184, 190, 213, 225, 233, 239, 286, 290, 305, 313, 333, 334, 356, 371, 389, 438, 442, 445, 500, 518, 529, 552, 575, 576, 583, 618, 644, 750, 923, 958, 961, 1004, 1015, 1063, 1086, 1192], "q = (1, 0, 0)": [-582, 81, 122, 133, 144, 148, 167, 203, 223, 232, 256, 260, 268, 281, 303, 307, 310, 358, 379, 386, 403, 405, 425, 435, 484, 502, 528, 572, 584, 592, 611, 612, 616, 735, 921, 956, 961, 1006, 1032, 1053, 1108, 1162], "q = (1/2, 1/2, 1/2)": [75, 98, 119, 133, 163, 172, 192, 228, 246, 247, 249, 255, 275, 278, 320, 342, 348, 357, 365, 381, 406, 414, 451, 452, 476, 484, 524, 551, 584, 593, 610, 617, 643, 712, 929, 949, 958, 989, 1043, 1049, 1100, 1146], "q = (1, 0, 1/2)": [93, 93, 168, 168, 196, 196, 217, 217, 234, 234, 245, 245, 292, 292, 321, 321, 341, 341, 353, 353, 413, 413, 451, 451, 482, 482, 552, 552, 582, 582, 629, 629, 633, 633, 935, 935, 992, 992, 1036, 1036, 1138, 1138], "q = (0, 0, 1/2)": [97, 97, 121, 121, 152, 152, 179, 179, 224, 224, 249, 249, 265, 265, 330, 330, 360, 360, 395, 395, 407, 407, 463, 463, 496, 496, 529, 529, 584, 584, 618, 618, 706, 706, 951, 951, 956, 956, 1055, 1055, 1110, 1110]}, "dispersion_cm-1": {"(ζ, 0, 0)": {"ζ = 0": [-587, 0, 0, 0, 81, 141, 160, 170, 180, 242, 246, 264, 272, 284, 308, 353, 357, 371, 379, 406, 407, 412, 441, 481, 490, 507, 537, 564, 577, 584, 604, 609, 611, 737, 919, 952, 952, 967, 1047, 1070, 1110, 1206], "ζ = 1/6*": [-587, 39, 41, 87, 97, 133, 153, 172, 187, 239, 249, 263, 276, 286, 302, 348, 352, 369, 371, 389, 420, 424, 431, 477, 492, 504, 537, 538, 577, 601, 606, 610, 611, 740, 921, 950, 959, 970, 1044, 1067, 1105, 1205], "ζ = 1/2*": [-583, 65, 106, 121, 140, 159, 167, 208, 213, 221, 250, 263, 281, 299, 308, 311, 322, 346, 369, 372, 400, 422, 441, 443, 473, 508, 538, 540, 578, 594, 611, 613, 626, 752, 928, 944, 990, 994, 1010, 1055, 1103, 1188], "ζ = 1": [-582, 81, 122, 133, 144, 148, 167, 203, 223, 232, 256, 260, 268, 281, 303, 307, 310, 358, 379, 386, 403, 405, 425, 435, 484, 502, 528, 572, 584, 592, 611, 612, 616, 735, 921, 956, 961, 1006, 1032, 1053, 1108, 1162]}, "(0, ζ, 0)": {"ζ = 0": [-587, 0, 0, 0, 81, 141, 160, 180, 186, 243, 249, 264, 272, 276, 308, 316, 353, 357, 372, 393, 406, 407, 412, 460, 490, 537, 541, 544, 584, 595, 604, 610, 612, 737, 918, 952, 967, 1001, 1042, 1070, 1110, 1135], "ζ = 1/2*": [-579, 67, 88, 95, 127, 158, 188, 200, 211, 221, 253, 270, 273, 279, 284, 301, 329, 355, 384, 385, 408, 409, 421, 440, 492, 515, 531, 559, 575, 579, 600, 612, 638, 734, 933, 952, 955, 1014, 1038, 1076, 1099, 1137], "ζ = 1": [-582, 81, 122, 133, 144, 148, 167, 203, 223, 232, 256, 260, 268, 281, 303, 307, 310, 358, 379, 386, 403, 405, 425, 435, 484, 502, 528, 572, 584, 592, 611, 612, 616, 735, 921, 956, 961, 1006, 1032, 1053, 1108, 1162]}, "(0, 0, ζ)": {"ζ = 0": [-185, 0, 0, 0, 81, 141, 170, 180, 186, 242, 249, 264, 271, 284, 308, 353, 357, 372, 379, 386, 406, 407, 441, 481, 490, 537, 544, 577, 584, 604, 605, 609, 666, 737, 946, 952, 952, 967, 1047, 1070, 1098, 1110], "ζ = 1/4*": [-62, 56, 75, 98, 128, 148, 169, 170, 195, 233, 241, 254, 263, 286, 313, 343, 351, 374, 383, 400, 408, 416, 424, 483, 491, 532, 538, 543, 580, 594, 613, 615, 677, 730, 948, 951, 954, 963, 1050, 1062, 1106, 1110], "ζ = 1/2": [97, 97, 121, 121, 152, 152, 179, 179, 224, 224, 249, 249, 265, 265, 330, 330, 360, 360, 395, 395, 407, 407, 463, 463, 496, 496, 529, 529, 584, 584, 618, 618, 706, 706, 951, 951, 956, 956, 1055, 1055, 1110, 1110]}}, "density_of_states": {"bin_width_cm-1": 100, "percent_of_modes": [4, 13, 16, 15, 11, 12, 6, 2, 0, 9, 7, 4, 0], "percent_imaginary": 1.7}, "mean_frequency_cm-1": null, "zero_point_energy_meV_per_atom": null, "vibrational_entropy_J_per_K_mol_atoms": null, "isochoric_heat_capacity_J_per_K_mol_atoms": null}, "ground_state": {"method": "r²SCAN", "program": "our DFT code", "energy_above_hull_meV_per_atom": 74, "magnetic_order": "none"}, "notes_on_the_results": {"notes": ["For the interpolation, each force constant, apart from the dipoles' part, which is summed by Ewald's method, is shared among its pair's periodic images, with weights that fall as the seventh power of their distance, and the shares are then adjusted to meet Born and Huang's conditions of rotational invariance and zero stress. That leaves the modes at the superlattice's own wavevectors as they were calculated.", "There are imaginary modes at 3 of the 6 wavevectors that were calculated. The lowest calculated mode is 587i cm⁻¹ at Γ. It has 51% of its kinetic energy on V and 48% on O, and moves the atoms mostly along c. O moves furthest. So the crystal would distort at 0 K.", "The sums over the modes don't count as values, since they need every mode to be real. With every imaginary mode, which is 1.7% of all, taken as a real one of the same size, the sums over the zone give a mean frequency of 491 cm⁻¹, a zero-point energy of 91.2 meV per atom, and at 298 K an entropy of 14.6 and a heat capacity of 16.2 J/(K·mol of atoms). The lowest gap in the spectrum runs from 778 to 918 cm⁻¹.", "The dispersion's lines are in the reciprocal axes of the conventional cell, and run from Γ up to the wave that doubles the primitive cell. A point with * is interpolated, which is least sure for the lowest branches, and can make a real mode imaginary, or an imaginary one real. At ζ = 0 the longitudinal modes have their shift for that direction.", "The remaining notes are on the crystal's structure and ground state.", "The crystal lies 74 meV per atom above another structure of this formula, a measured one (COD 1526138) in space group Pnma."]}, "run_times": {"this_property": ["Our DFT code, r²SCAN single point (14 atoms, 6×6×6 k-mesh): 14 s on 4 vCPUs (AMD EPYC).", "Our DFT code, r²SCAN single point, 106 runs: from 7 s (14 atoms, 6×6×6 k-mesh) to 27 s (28 atoms, 108 k-points) on 16 vCPUs (AMD EPYC), summing to 31 min.", "Our DFT code, r²SCAN DFPT permittivity and Born charges with their ground state (14 atoms, 128 k-points, further k-points of its own for the field's response): 17 s on 16 vCPUs (AMD EPYC).", "phonopy, phonon spectrum and thermal properties from given force constants (14 atoms): 7 s on 4 vCPUs (AMD EPYC).", "phonopy, phonon spectrum and thermal properties from given force constants (14 atoms): 49 s on 1 vCPU (Intel Xeon).", "phonopy, phonon density of states from given force constants (14 atoms): 17 s on 1 vCPU (Intel Xeon).", "phonopy, phonon dispersion from given force constants (14 atoms): 1 s on 1 vCPU (Intel Xeon).", "Together these used 8.3 vCPU-hours."]}}